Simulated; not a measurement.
{"formula": "Ca2FeNbO6", "space_group": "P2_1/c", "property": "lattice thermal conductivity", "of": {"temperature_K": 600}, "method": {"name": "the phonons' Boltzmann equation with three-phonon, four-phonon and isotope scattering but none by spins, and wave-like tunnelling between branches, on forces from r²SCAN+U", "program": "The DFT code, phono3py 4.13 and FourPhonon 1.3, with our own scripts for the force constants", "known_error": "In our test of r²SCAN near 300 K on 7 crystals with such strongly damped phonons, it was typically a factor of 1.4 from the measured value, and mostly too low. None of those was a metal or a magnet, or held hydrogen."}, "notes": ["The crystal is taken as perfectly ordered, and any mixing of its elements on one kind of site, as in a solid solution, would usually lower the conductivity, and greatly if their masses differ widely.", "The conductivity is a mean over directions, for the perfect lattice as it is at 0 K, whether or not that survives to this temperature.", "The force constants were fitted to the forces in 36 randomly displaced supercells, with Born charges found by perturbation theory with PBEsol+U, on the crystal as relaxed in that, with a U of 3.5 eV on Fe.", "The forces are those of the antiferromagnetic state that was calculated, at 0 K. Heat that the spins carry is left out, and so is their scattering of phonons. That scattering would lower the lattice's part, above all where the spins are disordered. In our test at 300 K, MnF₂, MnO and MnTe, and NiO and Fe₂O₃ with a U, came out at 0.7 to 1.4 times their measured conductivities, but Cr₂O₃ at 3.4 times.", "The strongest bonds set the cubic forces' share, which says little of a loosely held atom.", "The carriers' medians are weighted by the heat that each mode carries, and that of the free path needn't be the product of the other two. These medians follow whichever modes still carry the heat, so more scattering can raise them.", "Branches are counted from the lowest at each wavevector.", "The phonons' mesh has 315 wavevectors, and a listed mode's share of the heat is that of all its equivalent wavevectors together. The modes nearest Γ also stand for the longer waves that the mesh misses, so their shares, and those of the lowest frequencies, depend on the mesh.", "Tunnelling between branches is in the conductivity, and is left out of the shares of the heat and of the medians.", "An element's sites are numbered in the order in which the structure lists them.", "The heat capacity and the diffusivity too are the vibrations' alone.", "Wavevectors q are in the reciprocal axes of the conventional cell.", "The remaining notes are on the crystal's structure and ground state.", "In our tests on oxides, the gap in r²SCAN with a U missed measured ones by 0.5 eV on average, and was about as often too wide as too narrow.", "r²SCAN+U can choose the wrong magnetic order, or give one to a crystal that really has none."], "caution": "Some of these results are doubtful; see the notes after them.", "structure": {"cell": {"a": 5.425, "b": 5.569, "c": 9.439, "beta": 124.91}, "sites": [["Ca", "4e", 0.237, 0.0495, 0.7486], ["Fe", "2a", 0, 0, 0], ["Nb", "2d", 0.5, 0, 0.5], ["O", "4e", 0.1605, 0.2025, 0.4544], ["O", "4e", 0.251, 0.7084, 0.4518], ["O", "4e", 0.3416, 0.0272, 0.2521]], "relaxed_in": "r²SCAN+U (U = 2.5 eV on Fe)", "starting_structure": "a calculated one from the Alexandria database"}, "values": {"conductivity_W_per_m_K": 2.9, "conductivity_by_axis_W_per_m_K": {"a": 3.0, "b": 2.7, "c": 3.0}, "principal_conductivities_W_per_m_K": [2.7, 2.9, 3.1], "isotopically_pure_conductivity_W_per_m_K": 2.9, "conductivity_in_100_nm_grains_W_per_m_K": 2.6, "conductivity_by_axis_within_one_100_nm_grain_W_per_m_K": {"a": 2.6, "b": 2.5, "c": 2.6}, "frequency_below_which_heat_is_carried_in_100_nm_grains_cm-1": {"50%": 94, "90%": 288}, "percent_of_heat_by_the_lowest_three_branches_in_100_nm_grains": 63, "lattice_thermal_diffusivity_mm2_per_s": 0.88, "isochoric_heat_capacity_MJ_per_m3_K": 3.32, "heat_carriers": {"median_free_path_nm": 11, "median_speed_km_per_s": 3.7, "median_lifetime_ps": 2.4, "percent_of_heat_capacity_that_carries_half_the_heat": 0.52}, "frequency_below_which_heat_is_carried_cm-1": {"50%": 87, "90%": 266}, "percent_of_heat_by_frequency_cm-1": {"0 to 50": 17, "50 to 100": 46, "100 to 150": 13, "150 to 200": 8, "200 to 250": 5, "250 to 300": 3, "300 to 350": 3, "350 to 400": 2, "over 400": 3}, "percent_of_heat_by_branch": {"1": 20, "2": 23, "3": 25, "4": 3, "5": 2, "6": 1, "7 to 60": 25}, "modes_that_carry_the_most_heat": [{"branch": 3, "at": "q = (1/9, 0, 0)", "equivalent_wavevectors": 2, "frequency_cm-1": 66, "speed_km_per_s": 7.7, "lifetime_ps": 7.4, "percent_of_heat": 4.4}, {"branch": 3, "at": "q = (1/9, 0, −1/5)", "equivalent_wavevectors": 2, "frequency_cm-1": 61, "speed_km_per_s": 7.6, "lifetime_ps": 7.4, "percent_of_heat": 4.1}, {"branch": 3, "at": "q = (0, 1/7, 1/5)", "equivalent_wavevectors": 4, "frequency_cm-1": 97, "speed_km_per_s": 7.5, "lifetime_ps": 3.2, "percent_of_heat": 3.3}, {"branch": 3, "at": "q = (0, 1/7, 0)", "equivalent_wavevectors": 2, "frequency_cm-1": 66, "speed_km_per_s": 7.4, "lifetime_ps": 4.6, "percent_of_heat": 3.0}, {"branch": 3, "at": "q = (1/9, 1/7, 0)", "equivalent_wavevectors": 4, "frequency_cm-1": 94, "speed_km_per_s": 7.2, "lifetime_ps": 2.5, "percent_of_heat": 2.4}, {"branch": 2, "at": "q = (0, 1/7, 0)", "equivalent_wavevectors": 2, "frequency_cm-1": 41, "speed_km_per_s": 4.6, "lifetime_ps": 9.2, "percent_of_heat": 2.3}, {"branch": 3, "at": "q = (0, 0, 1/5)", "equivalent_wavevectors": 2, "frequency_cm-1": 68, "speed_km_per_s": 7.7, "lifetime_ps": 3.7, "percent_of_heat": 2.3}, {"branch": 3, "at": "q = (1/9, 1/7, −1/5)", "equivalent_wavevectors": 4, "frequency_cm-1": 90, "speed_km_per_s": 7.1, "lifetime_ps": 2.4, "percent_of_heat": 2.2}], "heat_capacity_weighted_anharmonic_linewidth_percent_of_frequency": 5.8, "cubic_forces_at_classical_thermal_displacements_percent_of_harmonic": 21, "four_phonon_percent_of_heat_carrying_phonons_scattering": 14, "tunnelling_percent_of_conductivity": 34}, "ground_state": {"method": "r²SCAN+U", "program": "dft", "energy_above_hull_meV_per_atom": 0, "magnetic_order": "antiferromagnetic"}, "notes_on_the_results": {"notes": ["The direction of the lowest principal value lies along b.", "The conductivity would be 12% higher without four-phonon scattering, and unchanged in the relaxation-time approximation.", "Our own correction for the longest sound waves, which phono3py's mesh samples poorly, gives 11% of the conductivity.", "The grains' walls are taken to scatter every phonon. The conductivity in grains includes 0.99 W/(m K) of tunnelling, which was calculated again with the walls' scattering added to the modes' widths. The values by axis within one grain include tunnelling.", "Tunnelling isn't calculated again for the mean values without four-phonon scattering and with one isotope of each element, but is held at 0.99 W/(m K).", "By the fitted force constants, the lowest optical mode at Γ is 109 cm⁻¹, moving the atoms mostly along a, with 45% of its kinetic energy on Nb, 22% on Ca, 21% on O (13% on O1) and 12% on Fe; and the lowest mode of the waves that double the cell, at q = (0, 0, 1/2), is 83 cm⁻¹, moving the atoms mostly along a, with 34% of its kinetic energy on Nb, 25% on O, 23% on Ca and 19% on Fe. A mode can be low because its atoms are heavy, so these shares needn't show which atom is held most loosely.", "At 600 K its phonons are strongly damped. Heat then also shifts their frequencies, which is left out, and can change the value by a third or more.", "A separate calculation of its harmonic spectrum, by frozen waves, found no imaginary mode at its own wavevectors."]}, "run_times": {"this_property": ["Drawing of randomly displaced supercells: 5 s on 4 vCPUs (Intel Xeon).", "r²SCAN+U single point, 40 runs (spin-polarised): from 25 s (120 atoms, 3 k-points) to 1.7 min (200 atoms, 4 k-points) on 16 vCPUs (AMD EPYC), summing to 36 min.", "PBEsol+U single point, 2 runs (40 atoms, spin-polarised): 13 s (24 k-points) and 27 s (96 k-points) on 16 vCPUs (AMD EPYC).", "PBEsol+U relaxation (40 atoms, 24 k-points, spin-polarised, 5 steps): 25 s on 16 vCPUs (AMD EPYC).", "PBEsol+U single point with band energies, 2 runs (40 atoms, 96 k-points, spin-polarised): 65 s (bands at 61 k-points) and 77 s (bands at 73 k-points) on 16 vCPUs (AMD EPYC).", "PBEsol+U DFPT permittivity and Born charges with their ground state (40 atoms, 32 k-points, further k-points of its own for the field's response, spin-polarised): 5.0 min on 16 vCPUs (AMD EPYC).", "phono3py and FourPhonon, phonon Boltzmann transport with three-phonon scattering and randomly sampled four-phonon processes, after a fit of force constants to given forces (20 atoms, 315 three-phonon q-points): 5.3 min on 16 vCPUs (AMD EPYC).", "Together these used 13 vCPU-hours."]}}